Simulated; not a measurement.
{"formula": "Sr2Ni4InSb3", "space_group": "P-4m2", "property": "orbital make-up of the electronic states", "method": {"name": "r²SCAN, with Löwdin's projections of the states", "program": "our DFT code", "known_error": "In our tests on 61 crystals, our DFT code and VASP agreed within 0.05 eV on a centre and 1 point on a share nine times in ten, but another choice of orbitals often changes a share by 10 to 60% of itself, and typically moves a centre by 0.1 eV, or by 0.3 for an early metal's d and 0.7 for a metal's p."}, "notes": ["Our DFT code projects the states on free atoms' orbitals, made orthogonal by Löwdin's method, and our own script averages over energy, so counts and shares are approximate.", "A shell's centre is the mean energy of the middle 80% of its filled states, over all its element's atoms, and its marks are the means around their 10% and 90% points. Its count includes its share of the bonds, so a formally empty shell has one too.", "Energies are from the Fermi level, and states are counted down to −12 eV, or −17 for In 5s, In 5p, Sb 5s and Sb 5p. A shell may have gaps between its marks, so its centre is a mean and needn't be a level. Weight in a distant band can pull a mark far out, and the centre too.", "Densities of states are of both spins, and are converged to about 5%, except beside narrow peaks and in dips. Those at the Fermi level are averaged over about 0.1 eV, so beside a steep edge they take in its tail.", "The rest of the states lies in shells that aren't named, such as most elements' outer s, or in no orbital, as between the atoms. Most metals' empty p shells aren't projected on, so their neighbours' counts and shares take in part of that weight.", "The empty d shell of Sr is projected on for the shares, and not for the counts.", "The d shell of Sr is wide enough to take in part of the neighbours' states, so its weight at the Fermi level can be too high.", "These states are calculated without spin–orbit coupling, which would split In 5p and Sb 5p."], "values": {"filled_shells": {"Ni 3d": {"electrons_per_atom": 9.0, "centre_eV": -1.69, "lower_mark_eV": -3.0, "upper_mark_eV": -0.8}, "In 5s": {"electrons_per_atom": 1.4, "centre_eV": -5.8, "lower_mark_eV": -8.6, "upper_mark_eV": -2.0}, "In 5p": {"electrons_per_atom": 2.4, "centre_eV": null, "lower_mark_eV": null, "upper_mark_eV": -0.4}, "Sb 5s": {"electrons_per_atom": 1.6, "centre_eV": -9.97, "lower_mark_eV": -10.9, "upper_mark_eV": -6.1}, "Sb 5p": {"electrons_per_atom": 3.9, "centre_eV": -3.47, "lower_mark_eV": -5.4, "upper_mark_eV": -0.9}}, "states_at_the_fermi_level_per_eV_per_atom": 0.57, "mean_states_per_eV_per_atom_in_ranges_from_the_fermi_level": {"−1.5 to 0 eV": 1.1, "−0.3 to 0 eV": 0.6, "0 to 0.3 eV": 0.5, "0 to 1.5 eV": 0.38}, "shares_at_the_fermi_level_percent": {"Ni 3d": 47, "Sb 5p": 22, "Sr 4d": 15, "In 5p": 8, "Sb 5s": 2, "In 5s": 1, "the rest": 6}, "states_at_the_fermi_level_per_eV_per_atom_of_its_element": {"Sr 4d": 0.44, "Ni 3d": 0.67, "In 5s": 0.061, "In 5p": 0.44, "Sb 5s": 0.029, "Sb 5p": 0.41}}, "structure": {"cell": {"a": 4.447, "c": 10.356}, "sites": [["Sr", "2g", 0, 0.5, 0.2408], ["Ni", "1a", 0, 0, 0], ["Ni", "1b", 0.5, 0.5, 0], ["Ni", "2g", 0, 0.5, 0.6292], ["In", "1c", 0.5, 0.5, 0.5], ["Sb", "1d", 0, 0, 0.5], ["Sb", "2g", 0, 0.5, 0.8759]], "relaxed_in": "r²SCAN", "starting_structure": "a calculated one from the Alexandria database"}, "ground_state": {"method": "r²SCAN", "program": "our DFT code", "energy_above_hull_meV_per_atom": 37, "magnetic_order": "none"}, "notes_on_the_results": {"notes": ["Part of In 5p lies far down, among the s bands, which pull its lower mark down to −8.8 eV, and can pull its centre too, which comes out at −3.06 eV, so neither is given as a value.", "Within 1.5 eV of the Fermi level the density of states, per eV and atom and averaged over about 0.1 eV, is highest (3.41) at the lower end of that range. Within 1.5 eV of the Fermi level it is lowest (0.19) at the upper end of that range."]}, "run_times": {"this_property": ["Our DFT code, r²SCAN single point with density of states, 2 runs (10 atoms, 256 k-points, 1,575-point k-mesh for the density of states): 42 to 48 s each on 16 vCPUs (AMD EPYC).", "Of these, the runs added for the analysis of the shells (methods run: r²SCAN) used 13 vCPU-minutes.", "Of these, the runs added for the analysis of the Fermi level (methods run: r²SCAN) used 11 vCPU-minutes.", "A calculation may also rest on runs that weren't added for it."]}}